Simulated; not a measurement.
{"formula": "SnTe", "space_group": "Pnma", "property": "surface energy and band edges", "of": {"face": "(0 0 1)", "termination": "Sn, with Te at 1.88 Å beneath it as cut"}, "method": {"name": "r²SCAN+rVV10 on a slab, with HSE06 for the band edges that are marked so", "program": "dft", "known_error": "In our tests on ten faces, ionisation energies were on average 0.4 eV off in HSE06 and 0.8 in r²SCAN, and up to 1.1 and 1.7 too low (MgO), and seven faces' affinities 0.3 and 0.4 eV off on average, and up to 0.9 and 1.2; the surface energy is untested."}, "notes": ["Layers, chains or molecules can stay where the learned potential left them, with forces under the limit, so the outer atoms' moves are unsure.", "The cut isn't flat, but goes round some atoms.", "The cut breaks 3.7 Sn–Te (2.94 Å) bonds per nm², besides 14.7 Sn–Te (3.55 Å) contacts, for the two new faces together.", "The slab is bare and stoichiometric. A learned potential (PET-OMat) chose its cut and starting positions, from which r²SCAN+rVV10 relaxed it, with its middle held. A reconstruction may have been missed.", "The values leave out spin–orbit coupling."], "caution": "The crystal's structure or ground state is in some doubt; see the notes after the results.", "structure": {"cell": {"a": 12.256, "b": 4.429, "c": 4.748}, "sites": [["Sn", "4c", 0.12, 0.25, 0.0922], ["Te", "4c", 0.358, 0.25, 0.0112]], "relaxed_in": "r²SCAN+rVV10", "starting_structure": "a calculated one from the Open Quantum Materials Database", "slab": {"atoms": 40, "thickness_A": 23.7, "surface_cell": {"a": 4.43, "b": 12.26, "gamma": 90.0}}}, "values": {"surface_energy_J_per_m2": 0.34, "ionisation_energy_eV": 4.3, "electron_affinity_eV": 4.02, "ionisation_energy_hse06_eV": 4.33, "electron_affinity_hse06_eV": 3.86, "gap_at_face_eV": 0.28, "tensile_surface_stress_averaged_over_directions_N_per_m": 0.6, "outer_atoms_move_out_from_slab_middle_A": {"Sn": -0.44}}, "measured": ["Measured on SnTe (cubic, Fm-3m): electron affinity 4.5 eV (298 K).", "Measured on SnTe (Fm-3m): electron affinity 4.2 eV (8e+20 carriers per cm³, from Al-Al2O3-SnTe junction, tunnelling)."], "ground_state": {"method": "r²SCAN+rVV10", "program": "dft", "energy_above_hull_meV_per_atom": 13, "magnetic_order": "none"}, "notes_on_the_results": {"notes": ["The remaining notes are on the crystal's structure and ground state.", "The crystal lies 13 meV per atom above another structure of this formula, a measured one (COD 4031692) in space group Fm-3m.", "In r²SCAN+rVV10, a gap as narrow as this crystal's is often half the real one, or less."]}, "run_times": {"this_property": ["The learned potential PET-OMat, first guess at the structure, which DFT may not use (8 atoms): 9 s on 4 vCPUs (AMD EPYC).", "The learned potential PET-OMat, screening and relaxations of candidate slabs, 3 runs (at most 128 atoms): from 38 s (1 face) to 1.8 min (12 faces) on 16 vCPUs, summing to 3.3 min.", "r²SCAN+rVV10 relaxation in a fixed cell, 6 runs (cell with vacuum): from 7 s (8 atoms, 25 k-points, 5 steps) to 57 s (40 atoms, 10 k-points, 5 steps) on 16 vCPUs, summing to 3.2 min.", "r²SCAN+rVV10 single point, 6 runs: from 9 s (8 atoms, 16 k-points, cell with vacuum) to 55 s (24 atoms, 8 k-points, cell with vacuum) on 4 vCPUs (AMD EPYC), summing to 1.9 min.", "r²SCAN+rVV10 single point, 6 runs (cell with vacuum): from 11 s (16 atoms, 42 k-points) to 55 s (40 atoms, 21 k-points) on 16 vCPUs, summing to 2.8 min.", "r²SCAN+rVV10 single point with band energies, 3 runs (cell with vacuum): from 17 s (16 atoms, 42 k-points, bands at 33 k-points) to 2.5 min (40 atoms, 21 k-points, bands at 21 k-points) on 16 vCPUs, summing to 3.8 min.", "r²SCAN+rVV10 single point with band energies (8 atoms, 72 k-points, bands at 1 k-point): 10 s on 4 vCPUs (AMD EPYC).", "HSE06 single point with band energies, 3 runs (8 atoms, 72 k-points): from 34 s (bands at 8 k-points) to 43 s (bands at 10 k-points) on 16 vCPUs (AMD EPYC), summing to 1.9 min.", "HSE06 single point, 3 runs (cell with vacuum): from 95 s (8 atoms, 16 k-points) to 27 min (24 atoms, 8 k-points) on 16 vCPUs, summing to 40 min.", "Together these used 15 vCPU-hours.", "These runs were for 3 cuts of its faces together."]}}